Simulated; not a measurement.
{"formula": "Sc5InGe2", "space_group": "I4/mcm", "property": "relaxed structure and formation energy", "method": {"name": "r²SCAN", "program": "dft", "known_error": "On alloys and other crystals with few anions or none in our tests, it missed measured formation enthalpies by 0.05 eV per atom and volumes by 1.5% on average. Its competing phases and elements may have used any of our builds. Put on one zero, their energies agreed within 0.13 meV per atom in nine of ten, but about one magnetic run in fifty ended in another state."}, "notes": ["The hull is built from a list of measured and predicted phases of these elements, in the same method. Most of those were relaxed by a learned potential and then loosely by DFT, which in a few left the potential's cell as it was.", "In our tests the cohesive energies of 22 transition metals missed by 0.4 eV per atom on average, and a compound carries its elements' errors in proportion.", "The states at the Fermi level are averaged over about 0.1 eV.", "A label such as Sc1 counts that element's sites, in the structure's order.", "The formation energy is relative to hcp Sc (ferromagnetic in r²SCAN, unlike the real metal; the moments lower that metal by about 40 meV per Sc atom), tetragonal In and diamond Ge.", "Our list of phases has no other structure of this formula, so none was compared."], "values": {"formation_energy_eV_per_atom": -0.736, "energy_above_hull_meV_per_atom": 43, "cohesive_energy_eV_per_atom": 4.52, "band_gap_eV": 0.0, "states_at_fermi_level_per_eV_per_atom": 0.5, "unenhanced_sommerfeld_coefficient_mJ_per_K2_per_mol_of_atoms": 1.17, "density_g_per_cm3": 4.67, "volume_Å3_per_atom": 21.54, "magnetic_order": "none", "dimensions_of_bonding": 3, "is_polar": false, "nearest_neighbours_Å": {"Sc–Ge": 2.73, "Sc–In": 3.1}, "neighbours": {"Sc1": "4 Ge at 2.81 Å, 2 In at 3.20 Å and 8 Sc at 3.31 Å", "Sc2": "3 Ge (1 at 2.73 and 2 at 2.87 Å), 2 In at 3.10 Å and 7 Sc at 3.27 to 3.62 Å", "In": "10 Sc (8 at 3.10 and 2 at 3.20 Å)", "Ge": "8 Sc (2 at 2.73, 2 at 2.81 and 4 at 2.87 Å) and 1 Ge at 3.02 Å"}, "lowest_mixture_of_other_formulas": [{"formula": "Sc5Ge3", "space_group": "P6_3/mcm", "share_of_atoms": 0.667, "formation_energy_eV_per_atom": -0.919, "structure_is_from": "the Materials Project"}, {"formula": "Sc2In", "space_group": "P6_3/mmc", "share_of_atoms": 0.25, "formation_energy_eV_per_atom": -0.477, "structure_is_from": "the Materials Project"}, {"formula": "ScIn", "space_group": "P4/mmm", "share_of_atoms": 0.083, "formation_energy_eV_per_atom": -0.556, "structure_is_from": "the Materials Project"}], "energy_above_that_mixture_meV_per_atom": 43}, "structure": {"cell": {"a": 7.34, "c": 12.795}, "sites": [["Sc", "4c", 0, 0, 0], ["Sc", "16l", 0.1573, 0.6573, 0.1415], ["In", "4a", 0, 0, 0.25], ["Ge", "8h", 0.3544, 0.8544, 0]], "relaxed_in": "r²SCAN", "before_relaxation": {"source": "a guess, made by putting other elements into a known structure and scaling its cell", "space_group": "I4/mcm", "cell": {"a": 7.266, "c": 13.117}, "sites": [["Sc", "4c", 0, 0, 0], ["Sc", "16l", 0.1648, 0.6648, 0.1392], ["In", "4a", 0, 0, 0.25], ["Ge", "8h", 0.3684, 0.8684, 0]]}}, "notes_on_the_results": {"notes": ["DFT reaches this structure both by itself and after a learned potential has taken the relaxation's first steps. No distortion of lower symmetry was looked for, except any that an order of spins or orbitals brings, so the crystal may be unstable against one.", "No lower state came from starting with parallel or opposed spins."]}, "run_times": {"relaxation_and_ground_state": ["The learned potential PET-MAD, first guess at the structure, which DFT may not use (16 atoms): 10 s on 4 vCPUs (Intel Xeon).", "r²SCAN single point, 4 runs (16 atoms): from 13 s (147 k-points, light settings) to 28 s (32 k-points, spin-polarised) on 4 vCPUs, summing to 88 s.", "r²SCAN single point, 8 runs (16 atoms, 147 k-points, spin-polarised, light settings): 10 to 51 s each on 16 vCPUs (AMD EPYC), summing to 2.7 min.", "r²SCAN relaxation, 3 runs (16 atoms, 5 steps): from 13 s (5×5×5 k-mesh) to 28 s (75 k-points, spin-polarised) on 16 vCPUs (AMD EPYC), summing to 67 s.", "r²SCAN single point with band energies (16 atoms, 147 k-points, bands at 70 k-points): 20 s on 16 vCPUs (AMD EPYC).", "Together these used 73 vCPU-minutes."]}}